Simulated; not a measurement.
{"formula": "C7H10CuF6NS2", "space_group": "C2/c", "property": "orbital make-up of the electronic states", "method": {"name": "r²SCAN+rVV10, with Löwdin's projections of the states", "program": "our DFT code", "known_error": "In our tests on 61 crystals, our DFT code and VASP agreed within 0.05 eV on a centre and 1 point on a share nine times in ten, but another choice of orbitals often changes a share by 10 to 60% of itself, and typically moves a centre by 0.1 eV, or by 0.3 for an early metal's d and 0.7 for a metal's p."}, "notes": ["Our DFT code projects the states on free atoms' orbitals, made orthogonal by Löwdin's method, and our own script averages over energy, so counts and shares are approximate.", "A shell's centre is the mean energy of the middle 80% of its filled states, over all its element's atoms, and its marks are the means around their 10% and 90% points. Its count includes its share of the bonds, so a formally empty shell has one too.", "Energies are from the valence-band top, and states are counted down to −12 eV. A shell may have gaps between its marks, so its centre is a mean and needn't be a level. Weight in a distant band can pull a mark far out, and the centre too.", "The shares of the highest filled and the lowest empty state are means over any states that are degenerate with them. Those within 0.3 eV can differ, since a flatter band nearby can outweigh that state.", "The rest of the states lies in shells that aren't named, such as most elements' outer s, or in no orbital, as between the atoms. Most metals' empty p shells aren't projected on, so their neighbours' counts and shares take in part of that weight.", "The remaining notes are on the crystal's structure and ground state.", "r²SCAN+rVV10 puts Cu's and Ag's filled d levels too high, so such a compound's gap is typically 0.6 to 1.1 eV too narrow, and can close."], "caution": "Some of these results are doubtful; see the notes after them.", "structure": {"cell": {"a": 14.485, "b": 10.441, "c": 8.312, "beta": 113.96}, "sites": [["N", "4e", 0, 0.1896, 0.25], ["H", "8f", 0.043, 0.0345, 0.1436], ["H", "8f", 0.1132, 0.175, 0.1569], ["H", "8f", 0.1275, 0.0097, 0.4725], ["H", "8f", 0.1987, 0.1503, 0.4852], ["H", "8f", 0.2158, 0.0122, 0.377], ["Cu", "4e", 0, 0.5734, 0.25], ["C", "4e", 0, 0.315, 0.25], ["C", "8f", 0.0801, 0.1156, 0.2276], ["C", "8f", 0.0927, 0.2963, 0.7389], ["C", "8f", 0.16, 0.0697, 0.4017], ["S", "8f", 0.0887, 0.4097, 0.2184], ["F", "8f", 0.0484, 0.1926, 0.638], ["F", "8f", 0.1482, 0.2509, 0.902], ["F", "8f", 0.1602, 0.3388, 0.6759]], "relaxed_in": "r²SCAN+rVV10", "starting_structure": "a measured one from the Crystallography Open Database"}, "values": {"filled_shells": {"N 2p": {"electrons_per_atom": 3.2, "centre_eV": -5.59, "lower_mark_eV": -10.8, "upper_mark_eV": -0.5}, "H 1s": {"electrons_per_atom": 0.7, "centre_eV": -4.82, "lower_mark_eV": -10.1, "upper_mark_eV": -2.7}, "Cu 3d": {"electrons_per_atom": 9.4, "centre_eV": -2.67, "lower_mark_eV": -4.2, "upper_mark_eV": -1.6}, "C 2p": {"electrons_per_atom": 2.6, "centre_eV": -5.04, "lower_mark_eV": -8.8, "upper_mark_eV": -2.4}, "S 3p": {"electrons_per_atom": 4.2, "centre_eV": -1.99, "lower_mark_eV": -5.6, "upper_mark_eV": -0.1}, "F 2p": {"electrons_per_atom": 5.4, "centre_eV": -5.79, "lower_mark_eV": -9.7, "upper_mark_eV": -3.6}}, "shares_within_0.3_eV_of_the_valence_band_top_percent": {"S 3p": 78, "N 2p": 8, "Cu 3d": 7, "C 2p": 4, "H 1s": 1, "F 2p": 1, "the rest": 2}, "shares_within_0.3_eV_of_the_conduction_band_bottom_percent": {"S 3p": 29, "Cu 3d": 22, "C 2p": 18, "F 2p": 9, "H 1s": 1, "the rest": 21}, "shares_of_the_highest_filled_state_percent": {"S 3p": 86, "Cu 3d": 6, "N 2p": 3, "C 2p": 2, "F 2p": 1, "H 1s": 1, "the rest": 1}, "shares_of_the_lowest_empty_state_percent": {"S 3p": 30, "Cu 3d": 22, "C 2p": 16, "F 2p": 8, "H 1s": 1, "the rest": 22}}, "ground_state": {"method": "r²SCAN+rVV10", "program": "our DFT code", "energy_above_hull_meV_per_atom": 305, "magnetic_order": "none"}, "notes_on_the_results": {"notes": ["What a shell has below the lowest energy that is counted, as in the 2s bands of N, O and F, is left out, so its count can be short. That limit may run through a band here, so the marks and centres of N 2p and H 1s may depend on it.", "The remaining notes are on the crystal's structure and ground state.", "Its volume ends 9% smaller than in the measured structure from which it began. The calculation leaves out thermal and zero-point expansion."]}, "run_times": {"this_property": ["Our DFT code, r²SCAN+rVV10 single point with density of states (54 atoms, 36 k-points, 392-point k-mesh for the density of states): 1.8 min on 16 vCPUs (Intel Xeon)."]}}